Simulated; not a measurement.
{"formula": "C", "space_group": "Fd-3m", "property": "a dopant's or impurity's charge states, levels and formation energy", "of": {"defect": "V on C's site"}, "series": ["Guests on C's site in C (Fd-3m)", "V on C's site in different crystals"], "results": {"r²SCAN": {"method": {"name": "r²SCAN supercell at one k-point, searched from several starting structures in PBEsol, corrected for its size, and set against HSE06's band edges, with the energies of the states that are stable or nearly so from a larger supercell of 280 atoms", "program": "VASP 6.6.1 for the supercells and the alignment of the band edges, and our DFT code for the host's permittivities, gap in HSE06 and competing phases, with our own scripts for the search, the relaxations and the size correction", "known_error": "As it's run here, against 45 measured levels of 3d metals on a site (19 in Si or Ge), this method was 0.21 eV off on average, or 17% of the gap (101% at worst), and mostly too high, where guessing mid-gap is 24% off. Any that it didn't find in the gap (8) count as at its edge. That missed our pass mark, since it often mistook the change from one guest to another. As it's run here, 30 levels of 3d metals were 0.19 eV from measured ones on average, or 22% of their mean depth, and mostly too high. Any that it didn't find in the gap (1) count as at its edge. The tests of the method as it's run here weren't blind: the calculation, and our rules for which values count, were refined after results on those cases had been seen, though nothing was fitted to them. With earlier builds and no larger supercell, a blind test passed our mark on 28 levels of Ti to Cu, nearly all in tetrahedral semiconductors, whose depths were 0.18 eV from measured ones on average (21% of the mean depth), though both in gaps of over 3.5 eV were 0.8 eV too high. Formation energies were checked only for 8 interstitial 3d metals in Si, and were 0.43 eV (16%) from measured ones on average, and mostly too low.", "formation_energies": "They are VASP's, all lowered by 0.19 eV, which is our DFT code's difference from it on single points at a charge of 0, each with its own elements. That is because VASP's PAW files here are lighter."}, "values": {"host_band_gap_in_HSE06_eV": 5.3, "stable_charges": [1, 0, -1], "transition_levels": [{"charges": "+1/0", "above_valence_band_eV": 1.56, "below_conduction_band_eV": 3.74}, {"charges": "0/-1", "above_valence_band_eV": 3.09, "below_conduction_band_eV": 2.2}], "formation_energy_with_fermi_level_at_valence_band_top_eV": {"+1": 8.43, "0": 9.99, "-1": 13.08}, "formation_energy_with_fermi_level_in_mid_gap_eV": 9.99, "growth_for_these_energies": {"favours_the_defect": "most", "chemical_potentials_from_elements_at_0_K_eV": {"V": -1.31, "C": 0.12}, "in_equilibrium_with": ["solid V₆C₅ from the Materials Project"]}, "unpaired_electrons": {"+1": 0, "0": 1, "-1": 2}, "capture_of_a_carrier": {"charge_before": -1, "captures": "hole", "zero_phonon_line_eV": 3.09, "relaxation_energy_eV": 0.06, "mean_phonon_energy_meV": null, "huang_rhys_factor": null, "classical_barrier_to_nonradiative_capture_eV": null, "emission_peak_if_radiative_eV": 3.03, "emission_width_at_300_K_eV": 0.13}}, "bader_charges": {"method": "Bader's partition of r²SCAN's density in our DFT code, on VASP's structures and spins, in units of e. They are usually much smaller than formal charges.", "by_the_cell's_charge": {"+1": {"guest": 1.5, "atom_that_it_replaces": 0.0, "nearest_neighbours": [{"element": "C", "count": 4, "mean_charge": -0.3, "in_the_perfect_crystal": 0.0}]}, "0": {"guest": 1.43, "atom_that_it_replaces": 0.0, "nearest_neighbours": [{"element": "C", "count": 4, "mean_charge": -0.34, "in_the_perfect_crystal": 0.0}]}, "−1": {"guest": 1.25, "atom_that_it_replaces": 0.0, "nearest_neighbours": [{"element": "C", "count": 4, "mean_charge": -0.3, "in_the_perfect_crystal": 0.0}]}}}, "second_code": {"method": "Our DFT code repeated the stable states in r²SCAN as single points on VASP's structures and spins, with its own PAW files and its own energies of the elements. It then searched each for a lower electronic state, with the spin free and the atoms held. The structures, the band edges, any change in a larger supercell and any hydrogen-like estimate are taken from the first calculation, so those aren't checked.", "levels_above_valence_band": {"(+1/0)": {"VASP_eV": 1.56, "dft_eV": 1.57, "difference_as_percent_of_the_gap": 0.2}, "(0/−1)": {"VASP_eV": 3.09, "dft_eV": 3.11, "difference_as_percent_of_the_gap": 0.2}}, "formation_energy_from_the_elements_in_mid_gap": {"VASP_eV": 8.76, "dft_eV": 8.56, "difference_as_percent": -2.2}, "search_by_charge": {"+1": "It found no state more than 0.05 eV lower.", "0": "It found no state more than 0.05 eV lower.", "−1": "It found no state more than 0.05 eV lower."}}, "g0w0": {"method": "Our DFT code ran G₀W₀ from r²SCAN, without spin–orbit coupling, on the host's own cell, with a k-mesh of 6×6×6, and on the defect's closed shells, with the supercell's 128 sites and one k-point. A closed shell's quasiparticle gives the level with the atoms held, and our own code corrects that for the cell's size, taking its charge as a point. VASP's energy of the relaxation that follows is added where an electron leaves, and subtracted where one arrives. A level that takes several electrons at once is the mean of its steps. These levels weren't converged in the cell's size or checked against measurements, and a d or f level can depend strongly on the functional from which G₀W₀ starts.", "host's_gap_eV": 5.78, "levels": {"(+1/0)": {"r²SCAN's_level_as_percent_of_HSE06's_gap": 29, "G₀W₀'s_level_above_its_valence_band_eV": 1.75, "as_percent_of_its_gap": 30, "steps": [{"from_charge": 1, "to_charge": 0, "G₀W₀'s_level_with_the_atoms_held_eV": 2.62, "r²SCAN's_relaxation_energy_eV": 0.66, "change_in_a_larger_supercell_eV": -0.21}]}}}}, "HSE06": {"method": {"name": "HSE06 supercell at one k-point, with the atoms relaxed from where r²SCAN left them after a search in PBEsol, and corrected for its size, with r²SCAN's changes of energy in a larger supercell of 280 atoms", "program": "Our DFT code, after the semilocal runs in VASP 6.6.1, with our own scripts for the search, the relaxations and the size correction", "known_error": "As it's run here, against 45 measured levels of 3d metals on a site (19 in Si or Ge), this method was 0.18 eV off on average, or 16% of the gap (101% at worst), where guessing mid-gap is 24% off. Any that it didn't find in the gap (7) count as at its edge. That missed our pass mark, since it often mistook the change from one guest to another. As it's run here, 30 levels of 3d metals were 0.18 eV from measured ones on average, or 21% of their mean depth. Any that it didn't find in the gap (5) count as at its edge. The tests of the method as it's run here weren't blind: the calculation, and our rules for which values count, were refined after results on those cases had been seen, though nothing was fitted to them."}, "values": {"host_band_gap_eV": 5.3, "stable_charges": [1, 0, -1], "transition_levels": [{"charges": "+1/0", "above_valence_band_eV": 1.31, "below_conduction_band_eV": 3.99}, {"charges": "0/-1", "above_valence_band_eV": 3.0, "below_conduction_band_eV": 2.3}], "capture_of_a_carrier": {"charge_before": -1, "captures": "hole", "zero_phonon_line_eV": 3.0, "relaxation_energy_eV": 0.07, "mean_phonon_energy_meV": null, "huang_rhys_factor": null, "classical_barrier_to_nonradiative_capture_eV": null, "emission_peak_if_radiative_eV": 2.93, "emission_width_at_300_K_eV": 0.14}}}, "DD-RSH-CAM": {"method": {"name": "DD-RSH-CAM supercell at one k-point, with the atoms relaxed from where r²SCAN left them after a search in PBEsol, and corrected for its size, with r²SCAN's changes of energy in a larger supercell of 280 atoms", "program": "Our DFT code, after the semilocal runs in VASP 6.6.1, with our own scripts for the search, the relaxations and the size correction", "known_error": "As it's run here, against 42 measured levels of 3d metals on a site (19 in Si or Ge), this method was 0.23 eV off on average, or 19% of the gap (89% at worst), where guessing mid-gap is 24% off. Any that it didn't find in the gap (7) count as at its edge. That missed our pass mark, since it often mistook the change from one guest to another. It gave no value for 3 more. As it's run here, 27 levels of 3d metals were 0.44 eV from measured ones on average, or 51% of their mean depth. We count that as a miss. Any that it didn't find in the gap (7) count as at its edge. It gave no value for 3 more, which may be the harder ones. The tests of the method as it's run here weren't blind: the calculation, and our rules for which values count, were refined after results on those cases had been seen, though nothing was fitted to them."}, "values": {"host_band_gap_eV": 5.56, "stable_charges": [1, 0, -1], "transition_levels": [{"charges": "+1/0", "above_valence_band_eV": 1.37, "below_conduction_band_eV": 4.19}, {"charges": "0/-1", "above_valence_band_eV": 3.05, "below_conduction_band_eV": 2.51}], "capture_of_a_carrier": {"charge_before": -1, "captures": "hole", "zero_phonon_line_eV": 3.05, "relaxation_energy_eV": 0.08, "mean_phonon_energy_meV": 116, "huang_rhys_factor": 0.7, "classical_barrier_to_nonradiative_capture_eV": 27.35, "emission_peak_if_radiative_eV": 2.96, "emission_width_at_300_K_eV": 0.23}}}}, "agreement": "The functionals r²SCAN, HSE06 and DD-RSH-CAM agree that this defect can turn positive (a donor level) or negative (an acceptor level), and that it is stable at a charge of +1, 0 and −1. A level counts here however deep it is, and needn't dope the crystal. Of the levels that can be compared, (+1/0) differs most: r²SCAN, HSE06 and DD-RSH-CAM put it 29%, 25% and 25% of the way up their gaps, and differ by 4% of the gap. These results aren't independent: the hybrids start from r²SCAN's structures and spins, or from each other's, and try no other charge, and r²SCAN takes HSE06's band edges.", "formation_energy_from_the_elements_in_mid_gap": {"about": "The guest comes from its element at 0 K, and any atom that it replaces returns to its own, so no compound limits their chemical potentials. The Fermi level is in the middle of HSE06's gap, and each method has its own lowest charge there. The elements have r²SCAN's structures and magnetic orders in each method, but for weak moments and moves worth under 0.05 eV, and any change that r²SCAN found in a larger supercell is added in each. Unless it's noted otherwise, the r²SCAN and rev-vdW-DF2 values are VASP's, shifted by our DFT code's difference from it on single points in r²SCAN. The HSE06 value comes from the same code and supercells as its levels, with no dispersion forces. The rev-vdW-DF2 value comes from single points in VASP on r²SCAN's structures and spins, at each charge within 0.5 eV of the lowest in r²SCAN. HSE06's and rev-vdW-DF2's formation energies haven't been checked against measurements. HSE06's value rests on elemental V, and a hybrid is poorly suited to a metal with partly filled d bands.", "r²SCAN": {"program": "VASP, shifted towards our DFT code", "charge": 0, "energy_eV": 8.56}, "HSE06": {"program": "our DFT code", "charge": 0, "energy_eV": 8.18, "by_charge_with_fermi_level_at_valence_band_top_eV": {"+1": 6.87, "0": 8.18, "−1": 11.18}}, "rev-vdW-DF2": {"program": "VASP, shifted towards our DFT code", "charge": 0, "energy_eV": 8.91}, "agreement": {"on_the_sign": "they agree", "spread_eV": 0.73, "spread_as_percent_of_the_mean_size": 9}}, "explaining_quantities": {"about": "These are for the first supercell, and the charges that came out stable, except those whose energy is only an estimate. Each functional relaxes from the last one's structure, and stops once it's predicted to gain under 8 meV more (16 in r²SCAN, after its first step), so distances may be a few hundredths of an Å off its own minimum, or still the last one's. One k-point can split bonds that should be equal, by as much as 6% for a soft centre in a narrow gap, and so a splitting of that size doesn't show a real distortion. A guest's move off its site may be false too. Orbitals are Kohn–Sham ones at the supercell's one k-point, which misses the band edges, and count from that functional's own valence-band top with no correction for the cell's charge, so they aren't transition levels. The nearest atoms needn't all be bonded.", "host_band_edges_on_r²SCAN's_structure_with_the_mean_potentials_aligned": {"r²SCAN": {"valence_band_top_eV": 0.0, "conduction_band_bottom_eV": 4.33}, "HSE06": {"valence_band_top_eV": -0.6, "conduction_band_bottom_eV": 4.7}}, "host_static_permittivity_in_r²SCAN_principal_values": [5.8, 5.8, 5.8], "r²SCAN": {"moments_and_shares": "within VASP's atomic spheres", "nearest_atoms_of_the_replaced_atom_Å": {"C": [1.54, 1.54, 1.54, 1.54]}, "by_charge": {"+1": {"nearest_atoms_Å": {"C": [1.75, 1.75, 1.75, 2.06, 2.16, 2.16, 2.16]}, "guest_off_its_site_Å": 0.53, "largest_move_of_a_host_atom_Å": 0.3, "the_cell's_moment_μB": 0, "highest_filled_orbital": {"eV": -0.36, "percent_on_the_guest": 6}, "lowest_empty_orbital": {"eV": 1.93, "percent_on_the_guest": 84}}, "0": {"no_atom_moved_in_this_functional": true, "nearest_atoms_Å": {"C": [1.79, 1.79, 1.81, 1.82]}, "guest_off_its_site_Å": 0.07, "largest_move_of_a_host_atom_Å": 0.29, "the_cell's_moment_μB": 1, "moment_on_the_guest_μB": 0.9, "highest_filled_orbital": {"eV": 1.4, "percent_on_the_guest": 88}, "lowest_empty_orbital": {"eV": 2.11, "percent_on_the_guest": 87}}, "-1": {"no_atom_moved_in_this_functional": true, "nearest_atoms_Å": {"C": [1.8, 1.8, 1.81, 1.81]}, "guest_off_its_site_Å": 0.02, "largest_move_of_a_host_atom_Å": 0.27, "the_cell's_moment_μB": 2, "moment_on_the_guest_μB": 1.69, "highest_filled_orbital": {"eV": 2.7, "percent_on_the_guest": 88}, "lowest_empty_orbital": {"eV": 4.87, "percent_on_the_guest": 44}}}}, "HSE06": {"moments_and_shares": "Hirshfeld's and Voronoi's, in our DFT code", "nearest_atoms_of_the_replaced_atom_Å": {"C": [1.54, 1.54, 1.54, 1.54]}, "by_charge": {"+1": {"nearest_atoms_Å": {"C": [1.74, 1.75, 1.75, 2.07, 2.15, 2.15, 2.15]}, "guest_off_its_site_Å": 0.54, "largest_move_of_a_host_atom_Å": 0.3, "the_cell's_moment_μB": 0, "highest_filled_orbital": {"eV": -0.39, "percent_on_the_guest": 3}, "lowest_empty_orbital": {"eV": 3.25, "percent_on_the_guest": 67}}, "0": {"nearest_atoms_Å": {"C": [1.78, 1.78, 1.81, 1.81]}, "guest_off_its_site_Å": 0.06, "largest_move_of_a_host_atom_Å": 0.27, "the_cell's_moment_μB": 1, "moment_on_the_guest_μB": 0.84, "highest_filled_orbital": {"eV": 0.7, "percent_on_the_guest": 72}, "lowest_empty_orbital": {"eV": 3.5, "percent_on_the_guest": 68}}, "-1": {"nearest_atoms_Å": {"C": [1.8, 1.8, 1.82, 1.82]}, "guest_off_its_site_Å": 0.02, "largest_move_of_a_host_atom_Å": 0.27, "the_cell's_moment_μB": 2, "moment_on_the_guest_μB": 1.57, "highest_filled_orbital": {"eV": 2.23, "percent_on_the_guest": 72}, "lowest_empty_orbital": {"eV": 5.9, "percent_on_the_guest": 13}}}}, "DD-RSH-CAM": {"moments_and_shares": "Hirshfeld's and Voronoi's, in our DFT code", "nearest_atoms_of_the_replaced_atom_Å": {"C": [1.54, 1.54, 1.54, 1.54]}, "by_charge": {"+1": {"nearest_atoms_Å": {"C": [1.74, 1.74, 1.75, 2.07, 2.15, 2.15, 2.16]}, "guest_off_its_site_Å": 0.54, "largest_move_of_a_host_atom_Å": 0.29, "the_cell's_moment_μB": 0, "highest_filled_orbital": {"eV": -0.42, "percent_on_the_guest": 3}, "lowest_empty_orbital": {"eV": 3.9, "percent_on_the_guest": 64}}, "0": {"nearest_atoms_Å": {"C": [1.78, 1.78, 1.81, 1.81]}, "guest_off_its_site_Å": 0.06, "largest_move_of_a_host_atom_Å": 0.28, "the_cell's_moment_μB": 1, "moment_on_the_guest_μB": 0.88, "highest_filled_orbital": {"eV": 0.14, "percent_on_the_guest": 71}, "lowest_empty_orbital": {"eV": 4.06, "percent_on_the_guest": 65}}, "-1": {"nearest_atoms_Å": {"C": [1.8, 1.8, 1.82, 1.82]}, "guest_off_its_site_Å": 0.03, "largest_move_of_a_host_atom_Å": 0.27, "the_cell's_moment_μB": 2, "moment_on_the_guest_μB": 1.62, "highest_filled_orbital": {"eV": 1.66, "percent_on_the_guest": 72}, "lowest_empty_orbital": {"eV": 6.21, "percent_on_the_guest": 10}}}}}, "structure": {"host": {"relaxed_in": "r²SCAN", "relaxed_by": "our DFT code", "origin_choice": 2, "cell": {"a": 3.56}, "sites": [["C", "8a", 0.125, 0.125, 0.125]], "starting_structure": "a measured one from the Crystallography Open Database"}, "defect_in_r²SCAN": {"supercell_vectors_Å": [[7.119, -7.119, 0.0], [7.119, 0.0, 7.119], [0.0, -7.119, 7.119]], "the_16_nearest_atoms_from_the_guest_by_charge_Å": {"+1": [["C", -0.7, 0.71, 1.43], ["C", -0.7, -1.43, -0.71], ["C", 1.44, 0.71, -0.7], ["C", 1.2, -1.19, 1.18], ["C", -1.5, 1.51, 0.33], ["C", -1.5, -0.33, -1.51], ["C", 0.34, 1.51, -1.51], ["C", -2.37, 0.58, -0.58], ["C", -0.57, 0.58, -2.38], ["C", -0.57, 2.38, -0.58], ["C", -1.51, -2.14, 0.3], ["C", -1.51, -0.3, 2.14], ["C", 0.31, -2.14, -1.51], ["C", 0.31, 1.52, 2.14], ["C", 2.15, 1.51, 0.3], ["C", 2.15, -0.3, -1.51]], "0": [["C", -0.99, 1.05, 1.06], ["C", -0.99, -1.06, -1.05], ["C", 1.12, 1.01, -1.01], ["C", 1.11, -1.02, 1.01], ["C", -1.75, -0.02, -1.81], ["C", -1.75, 1.81, 0.02], ["C", -1.75, 0.01, 1.82], ["C", -1.75, -1.82, -0.01], ["C", 0.08, 1.79, -1.79], ["C", 0.08, -1.8, 1.8], ["C", 0.06, -1.81, -1.8], ["C", 0.06, 1.81, 1.81], ["C", 1.88, 0.01, -1.8], ["C", 1.88, 1.81, -0.01], ["C", 1.88, -0.01, 1.81], ["C", 1.88, -1.81, 0.01]], "-1": [["C", -1.02, 1.05, 1.05], ["C", -1.02, -1.05, -1.05], ["C", 1.06, 1.04, -1.04], ["C", 1.06, -1.04, 1.04], ["C", -1.79, -1.81, -0.02], ["C", -1.79, 1.81, 0.02], ["C", -1.79, -0.02, -1.81], ["C", -1.79, 0.02, 1.81], ["C", 0.01, 1.81, 1.81], ["C", 0.01, -1.81, -1.81], ["C", 0.04, -1.81, 1.81], ["C", 0.04, 1.81, -1.81], ["C", 1.83, -0.02, 1.81], ["C", 1.83, -1.81, 0.02], ["C", 1.83, 1.81, -0.02], ["C", 1.83, 0.02, -1.81]]}}}, "notes": {"on all the methods": ["Charges from +1 to −3 were calculated, in a supercell of 128 atoms whose images lie 10.1 Å apart. There, at one mean-value k-point, away from Γ, VASP relaxed 58 defect structures with PBEsol, and then, with r²SCAN, the best at each charge that the defect held. A relaxation stops, often at its first step in the second functional, once it is predicted to gain under 4 meV more in the first or 8 meV in the second (16 after its first step), and that gain is counted. One that runs out of steps may have up to 50 meV left. The size correction (after Kumagai and Oba) uses a static permittivity of 5.8. Of the structures in PBEsol, 28 began from random distortions, at charges of +1, 0 and −1. Where PBEsol left other forms near the best there, the lowest few were relaxed in r²SCAN too. Last, two in PBEsol began from the best structure of a nearby charge. That stage, with its finds carried to nearby charges, lowered the first supercell's own state by 0.31 eV at +1.", "Only the nearest neighbours are listed, so longer bonds may be left out.", "Every value leaves out spin–orbit coupling, which in r²SCAN hardly changes the host's gap.", "The host was relaxed with its symmetry kept. On a coarser k-mesh that both codes took, VASP's gap with the supercell's PAW files differs from our DFT code's in HSE06 by −0.018 eV (−0.3%), and in DD-RSH-CAM by −0.009 eV (−0.2%).", "DD-RSH-CAM's share of exact exchange comes from the electronic permittivity in r²SCAN, and wasn't made self-consistent. Fitted to the screening in the random-phase approximation on r²SCAN's bands, its inverse range is 1.68 Å⁻¹.", "The search can still miss a lower structure. In 91 settled defects of a random sample, twelve further random starting structures at each charge that they held lowered the least energy at some Fermi level by over 0.1 eV in 11, in r²SCAN's first supercell. The median of those falls was 0.4 eV (17% of the gap), and the largest 1.9 eV. Counting unstable charges too, 27 of 424 states fell by over 0.1 eV. This record's values include no such further random structures.", "At a charge of +1, the stage with random starts replaced the search's earlier state, for a gain of under 0.5 eV. That earlier state didn't go on to any larger supercell or hybrid, where it could be the lower. ", "To scale any error here, 0.1 eV is 1.9% of this crystal's gap in HSE06. The tests and other runs of ours that the methods' notes cite mostly used earlier builds of the programs."], "on r²SCAN": ["Aligned by the mean electrostatic potential, HSE06's valence-band top lies 0.60 eV below r²SCAN's, and its conduction-band bottom 0.38 eV above r²SCAN's, whose gap is 4.33 eV with the supercell's settings. Unless it is said below, a deep level stays put while those edges move, so its depth changes by that edge's shift.", "With r²SCAN, VASP also relaxed the states that are stable or nearly so in a larger supercell, of 280 atoms whose images lie 12.8 Å apart, and corrected them likewise. That changed their energies by +0.02 eV at +1, −0.19 eV at 0 and −0.35 eV at −1. The results include those changes, while the structures and the relaxation that follows a capture are the first cell's. Any other charge takes the change of the nearest one that was repeated. Counting from the valence-band top, the first cell alone gave (+1/0) at 1.76 eV; (0/−1) at 3.25 eV. A still larger cell might move (+1/0), (0/−1) and the formation energy by up to as much again, either way.", "At a charge of +1, it has 4 C at 1.75 to 2.06 Å, where C had 4 C at 1.54 Å, and lies 0.5 Å off the site. At a charge of 0, with one unpaired electron and 82% of the atoms' spin on one V, it has 4 C at 1.79 to 1.82 Å, where C had 4 C at 1.54 Å. At a charge of −1, with two unpaired electrons and 83% of the atoms' spin on one V, it has 4 C at 1.81 Å, where C had 4 C at 1.54 Å.", "At a charge of −1 the defect can capture a hole from the valence-band top, which frees 3.09 eV. The atoms then move, by 0.4 amu^½ Å in mass-weighted distance, and give 0.06 eV to phonons, so the emission peaks at 3.03 eV. They relax too little within the cell for the phonons' energy to be told from noise, but by a classical estimate the band is 0.13 eV wide at half its height at 300 K. As it came, that energy is 79 meV, for a Huang–Rhys factor of 0.8, which is only for information. The two states' parabolas cross 37.7 eV up, which is the classical barrier to capture without light. Any error in HSE06's gap passes into these energies. This isn't the light of a transition within V's own d or f shells, which wasn't calculated. With so little relaxation the barrier can't be told from noise either. In our tests of an earlier version of this method in GaN, emission peaks were 0.15 to 0.9 eV too low, or 4 to 26% of its gap.", "Where V has a partly filled d or f shell, its levels are less sure, since r²SCAN misplaces such a shell.", "These numbers aren't settled, and are only for information. With the Fermi level at the valence-band top, the formation energy came out at 19.78 eV at a charge of −2.", "With the Fermi level at the valence-band top, the formation energy is 26.68 eV at a charge of −3. By these runs that charge is never stable, and in a larger cell the defect may not keep it.", "The supercell's shape and volume were held, and the strain around this V reaches its images, so the formation energies may be too high or too low.", "HSE06 often makes so wide a gap too narrow, by a few tenths of an eV or, in the widest, by over 2 eV, so levels may lie further from one edge or both than is given, and one just inside the true gap may be missed. The edges' error also passes into the formation energies of charged states, and of those with a shallow or localised carrier.", "The chemical potentials rest on energies at 0 K in r²SCAN, by our DFT code, of the elements, the host and any competing phases, each relaxed within its symmetry and searched for lower magnetic states in small cells. Those phases were picked from lists of known and predicted crystals by earlier calculations and learned potentials' estimates, so one may have been missed. Unmeasured cells that seem to be only the host with a little of the guest weren't counted.", "Carbon's chemical potential is diamond's own, counted from graphite."], "on HSE06": ["Our DFT code then relaxed the perfect cell and five of the defect's structures in HSE06, on the same lattice. The perfect cell's atoms hardly moved. The valence-band top is the perfect cell's highest level, moved by HSE06's step from its k-point to the true top, and the gap of 5.3 eV is HSE06's by our DFT code.", "At each structure's end our DFT code searched for a lower electronic state, with the net spin free. The atoms were held in that search, so it can miss a state that is lower only once they have moved. At a charge of −3 it found a state 0.24 eV lower, with a net moment of 2.0 μB, which isn't counted, since a carrier is in a band or a wide orbital there, which gains too much by exchange with itself in so small a cell.", "With r²SCAN, VASP also relaxed the states that are stable or nearly so in a larger supercell, of 280 atoms whose images lie 12.8 Å apart, and corrected them likewise. That changed their energies by +0.02 eV at +1, −0.19 eV at 0 and −0.35 eV at −1. HSE06 wasn't run in that cell, and its energies at those charges are given the same changes. A still larger cell might move a level by up to as much again, either way. Any other charge takes the change of the nearest one that was repeated.", "As the Fermi level rises through the gap, the defect's charge goes from +1 to 0, then −1. (+1/0) lies 1.31 eV above the valence-band top and 3.99 eV below the conduction-band bottom. (0/−1) lies 3.00 eV above the valence-band top and 2.30 eV below the conduction-band bottom.", "Counting from the valence-band top, the study from r²SCAN's energies, in the same gap, has (+1/0) at 1.56 eV; (0/−1) at 3.09 eV.", "At a charge of +1, it has 4 C at 1.74 to 2.07 Å, where C had 4 C at 1.54 Å, and lies 0.5 Å off the site. At a charge of 0, with one unpaired electron and 83% of the atoms' spin on one V, it has 4 C at 1.78 to 1.81 Å, where C had 4 C at 1.54 Å. At a charge of −1, with two unpaired electrons and 79% of the atoms' spin on one V, it has 4 C at 1.81 Å, where C had 4 C at 1.54 Å.", "The defect's own relaxation in HSE06 gained 0.01 eV at +1, 0.01 eV at 0, 0.01 eV at −1, 0.01 eV at −2 and 0.02 eV at −3.", "At a charge of −1 the defect can capture a hole from the valence-band top, which frees 3.00 eV. The atoms then move, by 0.4 amu^½ Å in mass-weighted distance, and give 0.07 eV to phonons, so the emission peaks at 2.93 eV. They relax too little within the cell for the phonons' energy to be told from noise, but by a classical estimate the band is 0.14 eV wide at half its height at 300 K. As it came, that energy is 113 meV, for a Huang–Rhys factor of 0.6, which is only for information. The two states' parabolas cross 30.3 eV up, which is the classical barrier to capture without light. Any error in HSE06's gap passes into these energies. This isn't the light of a transition within V's own d or f shells, which wasn't calculated. With so little relaxation the barrier can't be told from noise either. This hybrid's light, as it's calculated here, wasn't checked against measurement.", "Where V has a partly filled d or f shell, its levels are less sure, since its starting structures and spins come from semilocal functionals, and a hybrid too can misplace such a shell.", "HSE06 often makes so wide a gap too narrow, by a few tenths of an eV or, in the widest, by over 2 eV, so levels may lie further from one edge or both than is given, and one just inside the true gap may be missed."], "on DD-RSH-CAM": ["Our DFT code then relaxed the perfect cell and five of the defect's structures in DD-RSH-CAM, on the same lattice. The perfect cell's atoms hardly moved. The valence-band top is the perfect cell's highest level, moved by DD-RSH-CAM's step from its k-point to the true top, and the gap of 5.6 eV is DD-RSH-CAM's by our DFT code. DD-RSH-CAM's share of exact exchange falls from 100% at short range to 17% at long range, which is the inverse of the crystal's electronic permittivity, and is half way between at 0.3 Å.", "At each structure's end our DFT code searched for a lower electronic state, with the net spin free. The atoms were held in that search, so it can miss a state that is lower only once they have moved. At a charge of −3 it found a state 0.51 eV lower, with a net moment of 2.0 μB, which isn't counted, since a carrier is in a band or a wide orbital there, which gains too much by exchange with itself in so small a cell.", "With r²SCAN, VASP also relaxed the states that are stable or nearly so in a larger supercell, of 280 atoms whose images lie 12.8 Å apart, and corrected them likewise. That changed their energies by +0.02 eV at +1, −0.19 eV at 0 and −0.35 eV at −1. DD-RSH-CAM wasn't run in that cell, and its energies at those charges are given the same changes. A still larger cell might move a level by up to as much again, either way. Any other charge takes the change of the nearest one that was repeated.", "As the Fermi level rises through the gap, the defect's charge goes from +1 to 0, then −1. (+1/0) lies 1.37 eV above the valence-band top and 4.19 eV below the conduction-band bottom. (0/−1) lies 3.05 eV above the valence-band top and 2.51 eV below the conduction-band bottom.", "Counting from the valence-band top, the study from r²SCAN's energies, in HSE06's gap of 5.3 eV, has (+1/0) at 1.56 eV; (0/−1) at 3.09 eV. That puts (+1/0) 3.74 eV and (0/−1) 2.20 eV below HSE06's conduction-band bottom.", "At a charge of +1, it has 4 C at 1.74 to 2.07 Å, where C had 4 C at 1.54 Å, and lies 0.5 Å off the site. At a charge of 0, with one unpaired electron and 87% of the atoms' spin on one V, it has 4 C at 1.78 to 1.81 Å, where C had 4 C at 1.54 Å. At a charge of −1, with two unpaired electrons and 81% of the atoms' spin on one V, it has 4 C at 1.81 Å, where C had 4 C at 1.54 Å.", "The defect's own relaxation in DD-RSH-CAM gained 0.01 eV at +1, 0.01 eV at 0, 0.01 eV at −1, 0.01 eV at −2 and 0.01 eV at −3.", "At a charge of −1 the defect can capture a hole from the valence-band top, which frees 3.05 eV. The atoms then move, by 0.4 amu^½ Å in mass-weighted distance, and give 0.08 eV to phonons, so the emission peaks at 2.96 eV. By the forces that set off that motion, the phonons' mean energy is 116 meV, and so the Huang–Rhys factor is 0.7. That makes the band 0.23 eV wide at half its height in the cold, and 0.23 eV at 300 K. The two states' parabolas cross 27.4 eV up, which is the classical barrier to capture without light. Any error in DD-RSH-CAM's gap passes into these energies. Stiff modes rule the phonons' mean energy, so the Huang–Rhys factor is a lower bound. This isn't the light of a transition within V's own d or f shells, which wasn't calculated. This hybrid's light, as it's calculated here, wasn't checked against measurement.", "Where V has a partly filled d or f shell, its levels are less sure, since its starting structures and spins come from semilocal functionals, and a hybrid too can misplace such a shell."]}, "run_times": ["HSE06 single point, with a search for lower states, in our DFT code (128 atoms): 159 s on 8 vCPUs (AMD EPYC).", "HSE06 relaxation, with a search for lower states, in our DFT code (128 atoms): 114 s on 8 vCPUs (AMD EPYC).", "HSE06 band edges of the host in our DFT code (2 atoms): 4 s on 16 vCPUs (AMD EPYC).", "HSE06 relaxation, with a search for lower states, in our DFT code, 5 runs (128 atoms): 16 to 28 s each on one H200.", "DD-RSH-CAM single point, with a search for lower states, in our DFT code (128 atoms): 202 s on 8 vCPUs (AMD EPYC).", "DD-RSH-CAM relaxation, with a search for lower states, in our DFT code (128 atoms): 118 s on 8 vCPUs (AMD EPYC).", "DD-RSH-CAM band edges of the host in our DFT code (2 atoms): 6 s on 16 vCPUs (AMD EPYC).", "DD-RSH-CAM relaxation, with a search for lower states, in our DFT code, 5 runs (128 atoms): 21 to 49 s each on one H200.", "HSE06 single point, with a search for lower states, in our DFT code (128 atoms): 19 s on one H200.", "DD-RSH-CAM single point, with a search for lower states, in our DFT code (128 atoms): 28 s on one H200.", "HSE06 single point of a reference in our DFT code, 2 runs (1 to 4 atoms): 11 to 16 s each on 8 vCPUs (AMD EPYC).", "r²SCAN single point, with a search for lower states, in our DFT code, 4 runs (128 atoms): 28 to 120 s each on 8 vCPUs (AMD EPYC, Intel Xeon).", "r²SCAN single point of a reference in our DFT code, 2 runs (1 to 4 atoms): 3 to 4 s each on 8 vCPUs (AMD EPYC).", "G₀W₀ of the host in our DFT code (2 atoms): 8 s on 16 vCPUs (AMD EPYC).", "G₀W₀ of a doped supercell in our DFT code (128 atoms): 37 s on 16 vCPUs (AMD EPYC)."]}